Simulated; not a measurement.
{"formula": "La2Fe3Ni", "space_group": "R-3m", "property": "band gap", "method": {"name": "HSE06, without phonons or spin–orbit coupling", "program": "dft", "known_error": "In our tests HSE06 closed several narrow gaps, of up to 0.3 eV, and an optical one of 0.75 eV. A zero can also be false where the real crystal has a lower symmetry."}, "notes": ["The remaining notes are on the crystal's structure and ground state.", "r²SCAN puts the magnetic metals Cr, Fe and Co too low in energy beside many of their compounds, so one that has been made can seem unstable, most of all where that element is among its competing phases.", "r²SCAN can give a metal moments that are too large, or that the real one lacks, and can choose the wrong order."], "structure": {"cell": {"a": 5.193, "c": 13.714}, "sites": [["La", "6c", 0, 0, 0.3763], ["Ni", "3a", 0, 0, 0], ["Fe", "9d", 0.5, 0, 0.5]], "relaxed_in": "r²SCAN", "starting_structure": "a guess, made by putting other elements into a known structure and scaling its cell"}, "values": {"band_gap_eV": 0.0}, "ground_state": {"method": "r²SCAN", "program": "dft", "energy_above_hull_meV_per_atom": 238, "band_gap_eV": 0.0, "magnetic_order": "antiferromagnetic"}, "run_times": {"this_property": ["HSE06 single point with band energies (12 atoms, 81 k-points, bands at 11 k-points, spin-polarised): 2.1 min on 16 vCPUs (AMD EPYC).", "HSE06 single point (12 atoms, 81 k-points, spin-polarised): 71 s on 16 vCPUs (AMD EPYC).", "Together these used 53 vCPU-minutes."]}}